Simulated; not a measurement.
{"formula": "Ag2PdGaF6", "space_group": "P-1", "property": "orbital make-up of the electronic states", "method": {"name": "r²SCAN, with Löwdin's projections of the states", "program": "our DFT code", "known_error": "In our tests on 61 crystals, our DFT code and VASP agreed within 0.05 eV on a centre and 1 point on a share nine times in ten, but another choice of orbitals often changes a share by 10 to 60% of itself, and typically moves a centre by 0.1 eV, or by 0.3 for an early metal's d and 0.7 for a metal's p."}, "notes": ["Our DFT code projects the states on free atoms' orbitals, made orthogonal by Löwdin's method, and our own script averages over energy, so counts and shares are approximate.", "A shell's centre is the mean energy of the middle 80% of its filled states, over all its element's atoms, and its marks are the means around their 10% and 90% points. Its count includes its share of the bonds, so a formally empty shell has one too.", "What a shell has below the lowest energy that is counted, as in the 2s bands of N, O and F, is left out, so its count can be short.", "Energies are from the valence-band top, and states are counted down to −12 eV, or −17 for Ga 4s. A shell may have gaps between its marks, so its centre is a mean and needn't be a level. Weight in a distant band can pull a mark far out, and the centre too.", "The shares of the highest filled and the lowest empty state are means over any states that are degenerate with them. Those within 0.3 eV can differ, since a flatter band nearby can outweigh that state.", "The remaining notes are on the crystal's structure and ground state.", "r²SCAN can choose the wrong magnetic order, or give one to a crystal that really has none."], "caution": "Some of these results are doubtful; see the notes after them.", "values": {"filled_shells": {"Ag 4d": {"electrons_per_atom": 9.9, "centre_eV": -1.98, "lower_mark_eV": -3.6, "upper_mark_eV": -1.1}, "Pd 4d": {"electrons_per_atom": 8.9, "centre_eV": -1.12, "lower_mark_eV": -4.1, "upper_mark_eV": -0.4}, "Ga 4s": {"electrons_per_atom": 0.4, "centre_eV": -8.01, "lower_mark_eV": -8.1, "upper_mark_eV": -6.8}, "Ga 4p": {"electrons_per_atom": 0.6, "centre_eV": -6.08, "lower_mark_eV": -6.7, "upper_mark_eV": -3.7}, "F 2p": {"electrons_per_atom": 5.6, "centre_eV": -4.82, "lower_mark_eV": -6.6, "upper_mark_eV": -2.9}}, "shares_within_0.3_eV_of_the_valence_band_top_percent": {"Pd 4d": 58, "Ag 4d": 24, "F 2p": 11, "the rest": 7}, "shares_within_0.3_eV_of_the_conduction_band_bottom_percent": {"Pd 4d": 25, "F 2p": 5, "Ga 4s": 4, "Ag 4d": 2, "Ga 4p": 1, "the rest": 63}, "shares_of_the_highest_filled_state_percent": {"Pd 4d": 58, "Ag 4d": 25, "F 2p": 9, "the rest": 7}, "shares_of_the_lowest_empty_state_percent": {"Pd 4d": 29, "Ga 4s": 4, "F 2p": 2, "Ag 4d": 2, "the rest": 62}}, "structure": {"cell": {"a": 5.138, "b": 5.361, "c": 5.545, "alpha": 64.87, "beta": 74.03, "gamma": 88.67}, "sites": [["Ag", "2i", 0.1949, 0.8107, 0.4803], ["Pd", "1a", 0, 0, 0], ["Ga", "1e", 0.5, 0.5, 0], ["F", "2i", 0.2326, 0.3816, 0.8838], ["F", "2i", 0.2489, 0.4284, 0.3418], ["F", "2i", 0.4019, 0.8714, 0.8316]], "relaxed_in": "r²SCAN", "starting_structure": "a calculated one from the Alexandria database"}, "ground_state": {"method": "r²SCAN", "program": "our DFT code", "energy_above_hull_meV_per_atom": 59, "magnetic_order": "antiferromagnetic"}, "notes_on_the_results": {"notes": ["The rest of the states lies in shells that aren't named, such as most elements' outer s, or in no orbital, as between the atoms. At the conduction-band bottom it is so large that the named shells are a poor description. Most metals' empty p shells aren't projected on, so their neighbours' counts and shares take in part of that weight.", "The remaining notes are on the crystal's structure and ground state.", "Without a U, the gap in r²SCAN of a compound with moments on an open d shell can be several times too narrow."]}, "run_times": {"this_property": ["Our DFT code, r²SCAN single point with density of states (20 atoms, 75 k-points, 660-point k-mesh for the density of states, spin-polarised): 2.0 min on 16 vCPUs (AMD EPYC)."]}}